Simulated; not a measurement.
{"material": "amorphous SiO₂/largely crystalline HfO₂ with an oxide layer of 50% Gd and 50% Ge", "family": "dipole layers between amorphous silica and largely crystalline hafnia", "design": {"dopant": "Ge", "codopant": "Gd", "share": 50}, "added_cations_1e14_per_cm2": {"Gd": 3.63, "Ge": 3.63}, "method": "Learned potentials made this structure. NEP89 quenched the two films, and PET-MAD relaxed them, and then, with every mass set to 25 u, melted the middle of the stack at 5000 K, held it at 3200 K for 4.5 ps, cooled it to 1400 K in 9 ps and then to 100 K, and relaxed it. r²SCAN in VASP at 420 eV (PAW, Γ point, dipole correction) then relaxed it for up to 12 steps, towards 0.12 eV/Å. Atoms tagged 0 stayed where the potentials put them, and those tagged 2 moved as one body. A threshold shift is the vacuum step of a blank, which is the same stack with a layer of HfO₂, less this stack's. The learned potential is poor for open 4f shells, so it melted Y in place of Gd, and only the DFT relaxation tells the two apart. There Gd is trivalent, with its 4f electrons held in the core, so their levels are left out of the gap. Our DFT code has no PAW file of Eu, Gd or Yb with 4f in the core, so VASP calculated these cells. The undoped ones are our DFT code's.", "check_against_measurements": "This method missed its check: for six elements, differences between mean shifts were 0.32 V off, where 0.25 was allowed and predicting no change gives 0.44. That supports a large change's direction, and not its size. The other quantities are unchecked. Measured with Gd alone, in other stacks: about −0.35 V from a cap of unknown dose, though +0.11 V without the gate's silicon overlayer (Caraveo-Frescas et al., Applied Physics Letters, 2012). No measured shift was compared for Ge.", "limits": "There is no silicon channel, gate metal or fixed charge, and the layer was put at the interface by hand. The potentials have no explicit long-range electrostatics. PET-MAD's energies favour large dipoles more than r²SCAN's do, so it probably exaggerates differences between layers. The slab's free faces can set its gap. The melt's height is fixed by an assumed volume for each oxide, which the added thickness mostly repeats.", "note": "This is one small glass. Its step scatters from glass to glass by 0.6 to 1.2 V, depending on the layer, so only the mean of many is a prediction. A state's shares are of its weight inside VASP's PAW spheres, and another division would give other shares.", "zero_of_the_shifts": "The blank only adds HfO₂ to HfO₂, which should shift nothing, yet its vacuum step lies 0.26 ± 0.05 V from that of the stack with no layer, for an unknown cause. So the zero of these shifts is unsure by about that much, and those from the blank were mostly more negative than the measured ones.", "threshold_shift_of_all_cells_V": {"mean": -0.28, "standard_error": 0.069, "cells": 125, "mean_from_the_stack_with_no_layer": -0.024}, "r2SCAN": {"vacuum_step_hafnia_less_silica_eV": -1.028, "slab_gap_eV": 4.053, "highest_filled_state_shares": {"Si": 0.0, "O": 0.9, "Hf": 0.09, "Gd": 0.01, "Ge": 0.0}, "lowest_empty_state_shares": {"Si": 0.0, "O": 0.18, "Hf": 0.58, "Gd": 0.22, "Ge": 0.02}, "threshold_shift_V": -0.751, "largest_force_left_eV_per_angstrom": 0.215, "dopants": {"Gd": {"effective_coordination_number": 4.99, "oxygen_bond_angstrom": 2.308, "share_of_its_oxygens_on_Si": 0.4, "share_of_its_oxygens_on_Hf": 0.55}, "Ge": {"effective_coordination_number": 3.92, "oxygen_bond_angstrom": 1.766, "share_of_its_oxygens_on_Si": 0.27, "share_of_its_oxygens_on_Hf": 0.53}}, "Si_O_Si_bridges": 43, "oxygens_on_one_Si": 10, "O_O_bonds": 0}, "structure_from_the_learned_potentials": {"cell_angstrom": [10.5, 10.5, 29.0], "elements": "Si O O Si O O O O O O O O O O Si O O O O Si O Si O Si O O O Si O O Si O Si Si O O O O O Si O O Si Si Si Si Si O O O O O O Si Si O O O Si Si Si Si O O O O O O Si Si O O O O O Hf O O Hf Hf O O O Hf Hf O Hf O Hf O O Hf O O O O O O O O O O Hf Hf O Hf O Hf Hf Hf O O Hf O O O O O O O O Hf O O O O O O Hf O O Hf O Hf Hf O Hf O Hf Hf Hf O O O O O Gd O O Gd O Gd O Ge O O Gd O Ge O Ge O O Ge O O", "tags": "0110000011001011011111110101001001100110111010111110011011000011000001101222211212122212221112222212212111211111211122111211212112221111222121221111111111111111111111", "positions_angstrom": [[5.218, 5.362, 7.843], [1.163, 6.723, 12.013], [8.024, 5.653, 9.449], [4.324, 3.213, 5.954], [1.137, 1.319, 5.77], [6.629, 0.207, 5.972], [0.399, 10.289, 7.924], [4.559, 6.758, 7.284], [2.856, 3.318, 10.153], [8.588, 5.581, 13.309], [2.836, 3.386, 5.312], [2.194, 7.564, 6.5], [0.807, 8.22, 9.851], [7.838, 1.337, 8.09], [2.074, 2.282, 9.16], [0.13, 5.605, 9.771], [4.456, 1.588, 6.083], [8.915, 9.201, 9.425], [5.473, 8.671, 13.235], [10.199, 2.083, 11.273], [5.371, 5.609, 9.4], [4.01, 10.19, 9.152], [2.907, 0.896, 9.115], [6.688, 6.074, 10.207], [0.028, 6.51, 5.352], [10.434, 1.094, 12.522], [10.154, 7.907, 7.505], [0.266, 6.928, 10.716], [5.563, 3.87, 5.078], [4.366, 4.037, 7.377], [8.833, 4.041, 13.066], [4.326, 9.26, 6.132], [7.028, 4.199, 5.78], [9.374, 4.97, 8.949], [9.284, 7.325, 11.235], [3.38, 8.829, 8.496], [7.637, 2.713, 5.988], [4.614, 9.818, 10.582], [9.156, 3.116, 14.359], [1.472, 2.885, 6.049], [3.254, 5.196, 11.917], [6.742, 2.951, 10.012], [4.541, 7.815, 14.303], [0.607, 7.782, 6.182], [2.371, 6.136, 12.89], [0.201, 0.11, 6.303], [8.236, 8.466, 10.702], [4.865, 3.144, 11.814], [9.909, 3.597, 11.866], [6.826, 7.663, 10.425], [5.482, 10.314, 17.67], [1.792, 2.91, 7.64], [9.182, 0.542, 5.991], [3.344, 3.612, 11.666], [8.072, 2.245, 9.396], [9.522, 5.233, 7.401], [6.493, 5.206, 11.55], [0.745, 1.99, 10.058], [10.381, 8.952, 8.737], [7.81, 1.194, 6.488], [5.103, 0.162, 6.524], [3.623, 8.076, 7.071], [9.182, 3.374, 9.059], [8.761, 1.462, 10.671], [5.194, 0.178, 8.132], [0.514, 9.245, 5.468], [6.644, 5.122, 7.075], [0.252, 3.848, 5.576], [9.777, 5.136, 5.814], [6.355, 3.574, 11.479], [2.541, 2.922, 12.952], [8.309, 4.967, 5.092], [6.998, 9.27, 20.198], [5.472, 8.465, 22.097], [5.473, 5.746, 21.913], [1.975, 7.0, 23.494], [1.974, 5.747, 21.913], [3.168, 10.379, 12.862], [8.999, 9.097, 19.669], [5.47, 1.745, 23.486], [10.148, 4.34, 20.155], [3.72, 0.452, 23.851], [9.619, 1.217, 16.274], [7.221, 9.583, 22.383], [0.222, 4.338, 22.4], [1.969, 3.22, 22.104], [2.605, 9.71, 16.455], [7.219, 2.892, 23.92], [8.969, 1.745, 23.489], [8.972, 3.223, 22.108], [3.577, 0.87, 15.648], [0.607, 2.087, 17.656], [4.422, 1.731, 18.94], [7.221, 8.147, 23.916], [1.965, 0.496, 21.899], [8.976, 5.751, 21.919], [8.969, 0.498, 21.9], [1.974, 8.467, 22.096], [1.083, 6.496, 19.4], [0.22, 2.892, 23.922], [5.47, 0.494, 21.899], [8.312, 9.72, 14.496], [3.722, 4.335, 22.393], [2.239, 8.306, 19.75], [1.66, 3.691, 18.198], [5.434, 0.133, 19.609], [3.723, 8.148, 23.915], [2.667, 5.207, 18.924], [5.284, 5.195, 16.31], [8.217, 2.856, 16.09], [8.911, 3.161, 17.925], [3.939, 4.277, 20.191], [5.473, 6.999, 23.495], [3.991, 8.576, 15.568], [1.438, 2.658, 15.439], [6.672, 1.744, 15.718], [7.219, 0.45, 23.856], [3.725, 5.704, 23.868], [3.772, 6.948, 19.787], [9.565, 5.725, 17.636], [7.441, 4.82, 15.979], [3.723, 9.583, 22.379], [3.732, 5.666, 17.363], [1.8, 0.615, 17.665], [7.223, 5.704, 23.873], [3.8, 9.596, 20.231], [8.973, 8.47, 22.105], [10.171, 1.43, 19.364], [8.809, 2.694, 19.842], [5.472, 3.219, 22.101], [0.23, 5.704, 23.876], [1.969, 1.745, 23.487], [7.464, 3.142, 12.583], [5.572, 3.281, 19.549], [4.999, 1.533, 16.795], [8.976, 9.36, 17.806], [0.224, 9.585, 22.381], [0.217, 0.45, 23.856], [8.975, 7.002, 23.501], [9.54, 9.72, 15.977], [7.222, 4.337, 22.398], [7.146, 4.396, 20.229], [3.72, 2.893, 23.916], [0.227, 8.148, 23.915], [1.824, 5.294, 14.177], [4.158, 3.894, 15.207], [1.695, 0.931, 13.869], [8.521, 7.521, 15.767], [0.374, 9.17, 20.269], [7.991, 0.762, 12.998], [5.636, 3.536, 17.567], [5.933, 6.889, 19.954], [0.965, 9.717, 15.271], [9.916, 5.885, 19.353], [5.97, 0.803, 12.555], [6.953, 1.717, 19.787], [7.664, 7.564, 13.723], [7.968, 9.31, 12.007], [2.508, 3.753, 14.655], [3.289, 7.319, 13.413], [4.771, 10.122, 12.316], [5.607, 6.642, 14.77], [8.7, 7.135, 19.671], [8.08, 6.249, 16.879], [6.536, 6.439, 17.787], [2.19, 8.426, 17.86]]}, "structure_after_r2SCAN": {"cell_angstrom": [10.5, 10.5, 29.0], "elements": "Si O O Si O O O O O O O O O O Si O O O O Si O Si O Si O O O Si O O Si O Si Si O O O O O Si O O Si Si Si Si Si O O O O O O Si Si O O O Si Si Si Si O O O O O O Si Si O O O O O Hf O O Hf Hf O O O Hf Hf O Hf O Hf O O Hf O O O O O O O O O O Hf Hf O Hf O Hf Hf Hf O O Hf O O O O O O O O Hf O O O O O O Hf O O Hf O Hf Hf O Hf O Hf Hf Hf O O O O O Gd O O Gd O Gd O Ge O O Gd O Ge O Ge O O Ge O O", "tags": "0110000011001011011111110101001001100110111010111110011011000011000001101222211212122212221112222212212111211111211122111211212112221111222121221111111111111111111111", "positions_angstrom": [[5.218, 5.362, 7.843], [1.096, 6.811, 12.117], [8.013, 5.736, 9.389], [4.324, 3.213, 5.954], [1.137, 1.319, 5.77], [6.629, 0.207, 5.972], [0.399, 10.289, 7.924], [4.559, 6.758, 7.284], [2.986, 3.134, 10.098], [8.882, 5.532, 13.249], [2.836, 3.386, 5.312], [2.194, 7.564, 6.5], [0.758, 8.253, 9.905], [7.838, 1.337, 8.09], [2.081, 2.212, 9.115], [0.044, 5.681, 9.864], [4.456, 1.588, 6.083], [8.902, 9.236, 9.363], [5.537, 8.53, 13.142], [10.206, 1.987, 11.21], [5.374, 5.602, 9.406], [4.014, 10.182, 9.149], [2.855, 0.809, 9.012], [6.69, 6.163, 10.158], [0.028, 6.51, 5.352], [10.457, 0.956, 12.412], [10.154, 7.907, 7.505], [0.184, 7.003, 10.815], [5.563, 3.87, 5.078], [4.366, 4.037, 7.377], [8.999, 3.978, 13.041], [4.326, 9.26, 6.132], [7.028, 4.199, 5.78], [9.363, 5.013, 8.957], [9.198, 7.492, 11.32], [3.38, 8.829, 8.496], [7.637, 2.713, 5.988], [4.616, 9.901, 10.596], [9.309, 2.995, 14.297], [1.472, 2.885, 6.049], [2.993, 5.109, 11.715], [6.775, 3.039, 10.02], [4.696, 7.596, 14.214], [0.607, 7.782, 6.182], [2.318, 6.039, 12.847], [0.201, 0.11, 6.303], [8.147, 8.608, 10.646], [4.948, 3.344, 11.838], [10.018, 3.497, 11.829], [6.789, 7.758, 10.278], [6.07, 10.036, 17.623], [1.792, 2.91, 7.64], [9.182, 0.542, 5.991], [3.382, 3.558, 11.596], [8.072, 2.277, 9.383], [9.522, 5.233, 7.401], [6.609, 5.353, 11.553], [0.744, 1.952, 9.989], [10.381, 8.952, 8.737], [7.81, 1.194, 6.488], [5.103, 0.162, 6.524], [3.623, 8.076, 7.071], [9.182, 3.415, 9.068], [8.739, 1.461, 10.632], [5.194, 0.178, 8.132], [0.514, 9.245, 5.468], [6.644, 5.122, 7.075], [0.252, 3.848, 5.576], [9.777, 5.136, 5.814], [6.444, 3.712, 11.484], [2.677, 2.786, 12.891], [8.309, 4.967, 5.092], [7.358, 9.074, 20.105], [5.829, 8.217, 21.963], [5.83, 5.498, 21.779], [2.332, 6.753, 23.361], [2.331, 5.499, 21.779], [3.134, 10.116, 12.914], [9.341, 8.87, 19.569], [5.827, 1.497, 23.352], [10.492, 4.135, 20.02], [4.077, 0.204, 23.717], [9.87, 1.07, 16.126], [7.578, 9.335, 22.249], [0.579, 4.09, 22.266], [2.326, 2.972, 21.97], [2.786, 9.528, 16.312], [7.575, 2.645, 23.786], [9.326, 1.497, 23.355], [9.328, 2.976, 21.974], [3.959, 0.59, 15.675], [0.879, 1.929, 17.528], [4.844, 1.507, 18.703], [7.578, 7.899, 23.783], [2.322, 0.249, 21.766], [9.332, 5.504, 21.785], [9.325, 0.25, 21.766], [2.33, 8.219, 21.962], [1.425, 6.304, 19.252], [0.576, 2.644, 23.788], [5.827, 0.246, 21.765], [8.546, 9.557, 14.342], [4.078, 4.087, 22.259], [2.556, 8.117, 19.637], [1.957, 3.508, 18.113], [5.82, -0.048, 19.529], [4.08, 7.901, 23.782], [2.992, 4.942, 18.938], [5.652, 4.982, 16.148], [8.417, 2.691, 16.04], [9.217, 2.984, 17.822], [4.322, 3.972, 20.089], [5.829, 6.751, 23.362], [4.167, 8.324, 15.506], [1.692, 2.51, 15.394], [7.075, 1.394, 15.405], [7.575, 0.203, 23.722], [4.082, 5.456, 23.734], [4.013, 6.705, 19.752], [9.908, 5.537, 17.447], [7.758, 4.696, 15.796], [4.079, 9.336, 22.245], [4.316, 5.218, 17.537], [2.015, 0.426, 17.506], [7.58, 5.456, 23.739], [4.2, 9.344, 20.098], [9.33, 8.222, 21.971], [10.501, 1.278, 19.254], [9.139, 2.509, 19.744], [5.829, 2.972, 21.967], [0.587, 5.457, 23.742], [2.325, 1.497, 23.354], [7.536, 3.225, 12.58], [5.955, 3.11, 19.251], [5.492, 1.139, 16.655], [9.3, 9.217, 17.733], [0.58, 9.338, 22.247], [0.574, 0.203, 23.722], [9.332, 6.754, 23.367], [9.724, 9.552, 15.865], [7.578, 4.09, 22.264], [7.482, 4.147, 20.089], [4.076, 2.645, 23.783], [0.583, 7.9, 23.781], [1.82, 5.121, 14.104], [4.337, 3.936, 15.039], [1.633, 0.796, 13.791], [8.781, 7.424, 15.657], [0.714, 8.963, 20.156], [7.898, 0.798, 13.15], [6.25, 3.16, 17.225], [6.165, 6.712, 19.822], [1.114, 9.502, 15.182], [10.273, 5.667, 19.172], [5.814, 0.812, 12.756], [7.271, 1.552, 19.675], [7.856, 7.491, 13.576], [7.78, 9.492, 11.88], [2.687, 3.65, 14.563], [3.442, 7.035, 13.367], [4.764, 10.03, 12.363], [5.835, 6.481, 14.665], [9.073, 6.928, 19.503], [8.41, 6.106, 16.733], [6.866, 6.227, 17.645], [2.57, 8.266, 17.765]]}, "run_times": ["melt and quench of 2 cells with the learned potential PET-MAD, 64 runs (166 atoms): 2,104 to 4,694 s each on 4 vCPUs (AMD EPYC, Intel Xeon).", "r²SCAN relaxation in VASP, 128 runs (166 atoms): 551 to 18,823 s each on 16 vCPUs (AMD EPYC, Intel Xeon).", "HSE06 single point in VASP, 4 runs (166 atoms): 1,430 to 2,333 s each on 16 vCPUs (AMD EPYC, Intel Xeon)."]}